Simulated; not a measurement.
{"formula": "Ag3AuSe2", "space_group": "I4_132", "property": "point defect", "of": {"defect": "interstitial Au"}, "method": {"name": "HSE06 supercell at one k-point, with the atoms held where r²SCAN left them after a search in PBEsol, and corrected for its size", "program": "VASP 6.6.1, with our DFT code for the band gap and the permittivities, and pydefect 0.10.1 for the correction"}, "notes": ["Charges from +3 to −1 were calculated, in a supercell of 48 atoms whose images lie 10.0 Å apart. There, at one mean-value k-point, away from Γ, VASP relaxed twelve defect structures with PBEsol, and then, with r²SCAN, the best at each charge that the defect held. A relaxation stops, often at its first step in the second functional, once it is predicted to gain under 4 meV more in the first or 8 meV in the second, and that gain is counted. One that runs out of steps may have up to 50 meV left. The size correction (after Kumagai and Oba) uses a static permittivity of 21, from our DFT code's perturbation theory with r²SCAN. That functional gives this crystal a direct gap of only 0.43 eV, so the permittivity is a rough one, from a coarse k-mesh that avoids the points of high symmetry.", "Where Au has a partly filled d or f shell, its levels are less sure, since its structures and spins come from semilocal functionals, and a hybrid too can misplace such a shell.", "Only its likeliest places were calculated, so a lower one may have been missed. Only the nearest neighbours are listed, so longer bonds may be left out.", "A shallow level's depth isn't the hybrid's own, since the model takes its mass and permittivity from the study in r²SCAN.", "The remaining notes are on the crystal's structure and ground state.", "r²SCAN puts Cu's and Ag's filled d levels too high, so such a compound's gap is typically 0.6 to 1.1 eV too narrow, and can close."], "caution": "Some of these results are doubtful; see the notes after them.", "structure": {"cell": {"a": 10.036}, "sites": [["Ag", "24f", 0.3708, 0, 0.25], ["Au", "8a", 0.125, 0.125, 0.125], ["Se", "16e", 0.2675, 0.2675, 0.2675]], "relaxed_in": "r²SCAN", "starting_structure": "a measured one from the Crystallography Open Database"}, "values": {"host_band_gap_eV": 0.89, "stable_charges": [1, 0], "transition_levels": [{"charges": "+1/0", "above_valence_band_eV": 0.89, "below_conduction_band_eV": 0.0, "kind": "shallow donor"}]}, "ground_state": {"method": "r²SCAN", "program": "our DFT code", "energy_above_hull_meV_per_atom": 0, "magnetic_order": "none"}, "notes_on_the_results": {"notes": ["VASP then ran HSE06 on two of the defect's structures and on the perfect cell, with the atoms held. Those are the states that were stable in r²SCAN or might become so, with any other spin that lay lowest in PBEsol but that neither of the two could hold, and the hybrid hasn't tested any other charge. The valence-band top is the perfect cell's highest level, moved by r²SCAN's step from its k-point to the true top, and the gap of 0.9 eV is HSE06's by our DFT code. These values leave out spin–orbit coupling, which widens the ground state's gap by 0.02 eV.", "As the Fermi level rises through the gap, the defect's charge goes from +1 to 0. (+1/0) is shallow: no deeper state of its electron was found, and a hydrogen-like model with a calculated band mass of 0.2 free-electron masses binds it by under 0.01 eV. No negative state was found to be stable in the gap.", "Counting from the valence-band top, the study from r²SCAN's energies, in the same gap, has (+1/0) shallow, under 0.01 eV from the conduction-band bottom by a hydrogen-like model.", "At a charge of +1, it has 2 Se at 2.49 Å and 4 Ag at 2.67 to 2.90 Å.", "In HSE06 some of the charge is in a band at a charge of 0, so that state is left out.", "These further numbers aren't settled. A state at a charge of 0 isn't counted, since some of the charge is in a band. If it is counted, then by HSE06's own states, at +1 and 0, (+1/0) lies 0.33 eV inside the conduction band. The energy of so spread an electron depends on the cell. At its one k-point, the perfect crystal's lowest empty level lies 0.77 eV above the conduction-band bottom, and the electron gains up to 0.13 eV by exchange with itself.", "The remaining notes are on the crystal's structure and ground state.", "The ground state's band edges weren't searched for again with spin–orbit coupling, so its gap with that may be too wide."], "on_the_method": {"known_error": "This sort of defect wasn't checked systematically, but donors' levels deeper than 0.1 eV were 0.3 eV from measured ones on average, and anion vacancies' 0.5 eV."}}, "run_times": {"this_property": ["Our DFT code, HSE06 single point, 2 runs (24 atoms, 3×3×3 k-mesh): 1.7 min each on 16 vCPUs (AMD EPYC).", "Our DFT code, r²SCAN single point with band energies (24 atoms, 32 k-points, bands at 4 k-points): 22 s on 4 vCPUs (AMD EPYC).", "Our DFT code, r²SCAN DFPT permittivity and Born charges with their ground state (24 atoms, 3×3×3 k-mesh): 12 min on 16 vCPUs (AMD EPYC).", "Our DFT code, r²SCAN DFPT Γ-point phonons with their ground state (24 atoms, 3×3×3 k-mesh): 35 min on 16 vCPUs (AMD EPYC).", "pydefect, finite-size charge corrections, 12 runs: 2 to 3 s each on 4 vCPUs (AMD EPYC), summing to 32 s.", "Its runs, timed or not, include those on the perfect crystal, and the semilocal search for the defect's structures."]}}